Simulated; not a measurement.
{"formula": "Hg3CdTe4", "space_group": "P-43m", "property": "relaxed structure and formation energy", "method": {"name": "r²SCAN+rVV10", "program": "our DFT code", "known_error": "On compounds with a large volume per atom in our tests, it missed measured formation enthalpies by 0.06 eV per atom and volumes by 1.7% on average. Its competing phases and elements may have used one too. Put on one zero, their energies agreed within 0.13 meV per atom in nine of ten, but about one magnetic run in fifty ended in another state."}, "notes": ["A learned potential took the relaxation's first steps, and DFT finished it. No distortion of lower symmetry was looked for, except any that an order of spins or orbitals brings, so the crystal may be unstable against one.", "The values with spin–orbit coupling rest on a further run, with no atom moved. All the others leave it out. In our tests on six compounds, our DFT code and VASP differed by 0.01 eV per atom on average in the coupling's effect on the formation energy.", "The hull is built from a list of measured and predicted phases of these elements, in the same method. Most of those were relaxed by a learned potential and then loosely by DFT, which in a few left the potential's cell as it was.", "The formation energy is relative to solid Hg, hcp Cd and trigonal Te.", "Our list of phases has no other structure of this formula, so none was compared.", "The relaxed crystal is itself among the listed phases, one from the Materials Project."], "caution": "Some of these results are doubtful; see the notes after them.", "structure": {"cell": {"a": 6.525}, "sites": [["Hg", "3c", 0, 0.5, 0.5], ["Cd", "1a", 0, 0, 0], ["Te", "4e", 0.2496, 0.2496, 0.2496]], "relaxed_in": "r²SCAN+rVV10", "before_relaxation": {"source": "a calculated one from the Materials Project", "space_group": "P-43m", "cell": {"a": 6.571}, "sites": [["Hg", "3c", 0, 0.5, 0.5], ["Cd", "1a", 0, 0, 0], ["Te", "4e", 0.2498, 0.2498, 0.2498]]}}, "values": {"formation_energy_eV_per_atom": -0.246, "energy_above_hull_meV_per_atom": 4, "cohesive_energy_eV_per_atom": 1.94, "band_gap_eV": 0.0, "states_at_fermi_level_per_eV_per_atom": 0.002, "unenhanced_sommerfeld_coefficient_mJ_per_K2_per_mol_of_atoms": 0.005, "density_g_per_cm3": 7.32, "volume_Å3_per_atom": 34.72, "magnetic_order": "none", "formation_energy_with_spin_orbit_eV_per_atom": -0.258, "band_gap_with_spin_orbit_eV": 0.0, "states_at_fermi_level_with_spin_orbit_per_eV_per_atom": 0.0, "dimensions_of_bonding": 3, "is_polar": false, "nearest_neighbours_Å": {"Cd–Te": 2.82, "Hg–Te": 2.83}, "neighbours": {"Hg": "4 Te at 2.83 Å [HgTe₄ tetrahedron]", "Cd": "4 Te at 2.82 Å [CdTe₄ tetrahedron]", "Te": "1 Cd at 2.82 Å and 3 Hg at 2.83 Å"}, "lowest_mixture_of_other_formulas": [{"formula": "HgTe", "space_group": "F-43m", "share_of_atoms": 0.75, "formation_energy_eV_per_atom": -0.161, "structure_is_from": "the Materials Project"}, {"formula": "CdTe", "space_group": "F-43m", "share_of_atoms": 0.25, "formation_energy_eV_per_atom": -0.517, "structure_is_from": "the Materials Project"}], "energy_above_that_mixture_meV_per_atom": 4}, "notes_on_the_results": {"notes": ["The states at the Fermi level are averaged over about 0.1 eV. The mesh of k-points doesn't resolve so few, so they and the Sommerfeld coefficient are only rough.", "Through its 4 Te, Hg shares corners with 8 Hg (Hg–Te–Hg 109°) and 4 Cd. Through its 4 Te, Cd shares corners with 12 Hg.", "No lower state came from starting with parallel spins.", "Any gap is under 0.05 eV, as the valence and conduction bands touch or nearly do. They are at most 0.01 eV apart.", "With spin–orbit coupling it has no gap, as the valence and conduction bands touch. Without it there is none, as they touch.", "Its bands, in r²SCAN+rVV10, touch or overlap only slightly, and that functional can close a real gap."]}, "run_times": {"relaxation_and_ground_state": ["Our DFT code, r²SCAN+rVV10 single point, 5 runs (8 atoms): from 8 s (128 k-points, light settings) to 20 s (500 k-points) on 4 vCPUs, summing to 75 s.", "Our DFT code, r²SCAN+rVV10 relaxation (8 atoms, 128 k-points, 5 steps): 20 s on 4 vCPUs (Intel Xeon 6975P-C).", "Our DFT code, r²SCAN+rVV10 single point with band energies, 2 runs (8 atoms, 256 k-points): 17 s (bands at 2 k-points) and 45 s (bands at 48 k-points) on 4 vCPUs (Intel Xeon).", "Our DFT code, r²SCAN+rVV10 single point with band energies (8 atoms, 256 k-points, bands at 118 k-points): 22 s on 16 vCPUs (AMD EPYC).", "Our DFT code, r²SCAN+rVV10 single point with density of states (8 atoms, 5×5×5 k-mesh, 10×10×10 k-mesh for the density of states): 23 s on 4 vCPUs (Intel Xeon 6975P-C).", "Our DFT code, r²SCAN+rVV10+SOC single point with density of states (8 atoms, 5×5×5 k-mesh, 10×10×10 k-mesh for the density of states): 74 s on 16 vCPUs (Intel Xeon).", "Our DFT code, r²SCAN+rVV10+SOC single point with band energies (8 atoms, 5×5×5 k-mesh, bands at 7 k-points): 33 s on 4 vCPUs (Intel Xeon 6975P-C).", "Together these used 40 vCPU-minutes."]}}